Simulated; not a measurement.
{"formula": "CaB6O10", "space_group": "P2_1/c", "property": "band gap under pressure", "method": {"name": "r²SCAN, from cells of slightly less and more volume with the shape and atoms relaxed, at 0 K", "program": "dft", "known_error": "In our tests of r²SCAN on nine mostly stiff crystals without moments, the gap's dE/d ln V was on average 1.0 eV from the measured one and its dE/dP 7 meV per GPa, though a soft crystal's error per GPa can be many times that."}, "notes": ["The remaining notes are on the crystal's structure and ground state.", "The gap in r²SCAN is typically 20 to 30% too narrow, by our tests."], "values": {"gap_slope_with_pressure_meV_per_GPa": 65.8, "gap_slope_with_log_volume_eV": -4.56, "least_direct_gap_slope_with_log_volume_eV": -4.64, "hydrostatic_bulk_modulus_GPa": 69.2}, "structure": {"cell": {"a": 9.81, "b": 8.715, "c": 9.094, "beta": 116.8}, "sites": [["Ca", "4e", 0.2208, 0.1155, 0.4611], ["B", "4e", 0.0824, 0.0254, 0.7641], ["B", "4e", 0.0815, 0.735, 0.3776], ["B", "4e", 0.2167, 0.53, 0.5624], ["B", "4e", 0.3251, 0.5542, 0.2532], ["B", "4e", 0.4433, 0.1199, 0.2808], ["B", "4e", 0.4981, 0.2277, 0.0596], ["O", "4e", 0.0237, 0.6331, 0.2495], ["O", "4e", 0.0509, 0.6124, 0.8504], ["O", "4e", 0.1547, 0.0768, 0.9362], ["O", "4e", 0.169, 0.6822, 0.5344], ["O", "4e", 0.1961, 0.033, 0.6982], ["O", "4e", 0.3189, 0.0064, 0.219], ["O", "4e", 0.3741, 0.6382, 0.3966], ["O", "4e", 0.4048, 0.549, 0.1632], ["O", "4e", 0.4216, 0.2308, 0.1531], ["O", "4e", 0.4302, 0.1902, 0.4192]], "relaxed_in": "r²SCAN", "starting_structure": "a calculated one from the Materials Project"}, "ground_state": {"method": "r²SCAN", "program": "dft", "energy_above_hull_meV_per_atom": 0, "band_gap_eV": 6.48, "magnetic_order": "none"}, "notes_on_the_results": {"notes": ["With 2% less and more volume (steps of 0.02 in ln V), and the shape and atoms relaxed, the pressure changes by +1.38 and −1.39 GPa, which is a bulk modulus of 69.2 GPa. Each 1% of volume changes a by 0.42%, b by 0.28% and c by 0.37%, and the angles too.", "The r²SCAN gap changes by +93 meV when squeezed and by −90 meV when stretched, so dE/d ln V is −4.56 eV and dE/dP is 65.8 meV per GPa.", "The least direct gap changes by +94 meV when squeezed and by −91 meV when stretched, so its dE/d ln V is −4.64 eV and its dE/dP is 66.9 meV per GPa."]}, "run_times": {"this_property": ["r²SCAN relaxation in a fixed cell, 9 runs (68 atoms, 60 k-points): from 58 s (4 steps) to 2.1 min (7 steps) on 16 vCPUs, summing to 12 min.", "r²SCAN single point with band energies, 3 runs (68 atoms, 16 k-points): from 40 s to 44 s (both of those: bands at 49 k-points) on 16 vCPUs (AMD EPYC), summing to 2.1 min.", "Together these used 3.7 vCPU-hours."]}}